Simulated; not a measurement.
{"formula": "SmZn2", "space_group": "Imma", "property": "orbital make-up of the electronic states", "method": {"name": "r²SCAN, with Löwdin's projections of the states", "program": "our DFT code", "known_error": "In our tests on 61 crystals, our DFT code and VASP agreed within 0.05 eV on a centre and 1 point on a share nine times in ten, but another choice of orbitals often changes a share by 10 to 60% of itself, and typically moves a centre by 0.1 eV, or by 0.3 for an early metal's d and 0.7 for a metal's p."}, "notes": ["Our DFT code projects the states on free atoms' orbitals, made orthogonal by Löwdin's method, and our own script averages over energy, so counts and shares are approximate.", "A shell's centre is the mean energy of the middle 80% of its filled states, over all its element's atoms, and its marks are the means around their 10% and 90% points. Its count includes its share of the bonds, so a formally empty shell has one too.", "In our tests against measurement (in arXiv:1505.05245 and arXiv:2007.11150), r²SCAN put the d states of Zn and Cd 1.6 to 3.2 eV too high.", "Energies are from the Fermi level, and states are counted down to −17 eV. A shell may have gaps between its marks, so its centre is a mean and needn't be a level. Weight in a distant band can pull a mark far out, and the centre too.", "Densities of states are of both spins, and are converged to about 5%, except beside narrow peaks and in dips. Those at the Fermi level are averaged over about 0.1 eV, so beside a steep edge they take in its tail.", "The rest of the states lies in shells that aren't named, such as most elements' outer s, or in no orbital, as between the atoms. Most metals' empty p shells aren't projected on, so their neighbours' counts and shares take in part of that weight.", "The d shell of Sm is wide enough to take in part of the neighbours' states, so its weight in the filled states and at the Fermi level can be too high.", "The remaining notes are on the crystal's structure and ground state.", "Sm is calculated as trivalent, with its 4f electrons held in the core, so their moment and levels are left out. Its PAW file is pslibrary's, regenerated with an added f projector that was set by agreement with VASP."], "caution": "The crystal's structure or ground state is in some doubt; see the notes after the results.", "structure": {"cell": {"a": 4.517, "b": 7.32, "c": 7.437}, "sites": [["Sm", "4e", 0, 0.25, 0.037], ["Zn", "8h", 0, 0.0527, 0.6653]], "relaxed_in": "r²SCAN", "starting_structure": "a measured one from the Crystallography Open Database"}, "values": {"filled_shells": {"Sm 5d": {"electrons_per_atom": 2.8, "centre_eV": -1.78, "lower_mark_eV": -5.5, "upper_mark_eV": -0.2}, "Zn 3d": {"electrons_per_atom": 9.9, "centre_eV": -7.2, "lower_mark_eV": -7.6, "upper_mark_eV": -6.8}}, "states_at_the_fermi_level_per_eV_per_atom": 0.77, "mean_states_per_eV_per_atom_in_ranges_from_the_fermi_level": {"−1.5 to 0 eV": 0.63, "−0.3 to 0 eV": 0.9, "0 to 0.3 eV": 0.59, "0 to 1.5 eV": 0.52}, "shares_at_the_fermi_level_percent": {"Sm 5d": 61, "Zn 3d": 1, "the rest": 38}, "states_at_the_fermi_level_per_eV_per_atom_of_its_element": {"Sm 5d": 1.41, "Zn 3d": 0.014}}, "ground_state": {"method": "r²SCAN", "program": "our DFT code", "energy_above_hull_meV_per_atom": 0, "magnetic_order_without_4f_moments": "none"}, "notes_on_the_results": {"notes": ["Within 1.5 eV of the Fermi level the density of states, per eV and atom and averaged over about 0.1 eV, is highest (0.92) at −0.15 eV. It stays above half of that from −1.28 to +0.23 eV. Within 1.5 eV of the Fermi level it is lowest (0.32) at +1.30 eV.", "The remaining notes are on the crystal's structure and ground state.", "Learned potentials relaxed some other structures of this formula and put them higher, and DFT didn't calculate them, so one may still be lower."]}, "run_times": {"this_property": ["Our DFT code, r²SCAN single point with density of states (6 atoms, 9×9×9 k-mesh, 17×17×17 k-mesh for the density of states): 21 s on 16 vCPUs (AMD EPYC)."]}}